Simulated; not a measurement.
{"formula": "P", "space_group": "Amm2", "property": "orbital make-up of the electronic states", "method": {"name": "r²SCAN+rVV10, with Löwdin's projections of the states", "program": "our DFT code", "known_error": "In our tests on 61 crystals, our DFT code and VASP agreed within 0.05 eV on a centre and 1 point on a share nine times in ten, but another choice of orbitals often changes a share by 10 to 60% of itself, and typically moves a centre by 0.1 eV, or by 0.3 for an early metal's d and 0.7 for a metal's p."}, "notes": ["Our DFT code projects the states on free atoms' orbitals, made orthogonal by Löwdin's method, and our own script averages over energy, so counts and shares are approximate.", "A shell's centre is the mean energy of the middle 80% of its filled states, over all its element's atoms, and its marks are the means around their 10% and 90% points. Its count includes its share of the bonds, so a formally empty shell has one too.", "Energies are from the valence-band top, and states are counted down to −17 eV. A shell may have gaps between its marks, so its centre is a mean and needn't be a level. Weight in a distant band can pull a mark far out, and the centre too.", "The shares of the highest filled and the lowest empty state are means over any states that are degenerate with them. Those within 0.3 eV can differ, since a flatter band nearby can outweigh that state.", "The rest of the states lies in shells that aren't named, such as most elements' outer s, or in no orbital, as between the atoms."], "caution": "The crystal's structure or ground state is in some doubt; see the notes after the results.", "structure": {"cell": {"a": 3.251, "b": 9.983, "c": 7.926}, "sites": [["P", "2a", 0, 0, 0], ["P", "2b", 0.5, 0, 0.1762], ["P", "4d", 0, 0.1173, 0.5223], ["P", "4e", 0.5, 0.1759, 0.3511]], "relaxed_in": "r²SCAN+rVV10", "starting_structure": "a calculated one from the Alexandria database"}, "values": {"filled_shells": {"P 3p": {"electrons_per_atom": 3.3, "centre_eV": -4.36, "lower_mark_eV": -10.6, "upper_mark_eV": -1.1}}, "shares_within_0.3_eV_of_the_valence_band_top_percent": {"P 3p": 90, "the rest": 10}, "shares_within_0.3_eV_of_the_conduction_band_bottom_percent": {"P 3p": 69, "the rest": 31}, "shares_of_the_highest_filled_state_percent": {"P 3p": 91, "the rest": 9}, "shares_of_the_lowest_empty_state_percent": {"P 3p": 61, "the rest": 39}}, "ground_state": {"method": "r²SCAN+rVV10", "program": "our DFT code", "energy_above_hull_meV_per_atom": 61, "magnetic_order": "none"}, "notes_on_the_results": {"notes": ["The remaining notes are on the crystal's structure and ground state.", "The crystal's relaxation moved far from the starting structure.", "The crystal lies 61 meV per atom above another structure of this formula, in space group P2/c, whose strongest bonds, judged by their lengths, form layers.", "At its size, the gap in r²SCAN+rVV10 is typically 20 to 40% too narrow, by our tests, and can be under half the real one."]}, "run_times": {"this_property": ["Our DFT code, r²SCAN+rVV10 single point with density of states (6 atoms, 128 k-points, 1,377-point k-mesh for the density of states): 11 s on 16 vCPUs (AMD EPYC)."]}}